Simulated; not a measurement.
{"formula": "YNi5", "space_group": "P6/mmm", "property": "magnetocrystalline anisotropy and orbital moments", "method": {"name": "r²SCAN with spin–orbit coupling, in the projected form, by second variation, summed by tetrahedra, without the spins' canting", "program": "dft", "known_error": "On 20 ferromagnetic metals in our tests, given their measured structures and orders, it had the measured easy direction for 16 and the anisotropy constant within a factor of two for 10, but another order can reverse its sign. r²SCAN has no unique form for spins that can tilt. On 60 random magnets with small cells, in the DFT code but with smearing, older PAW data and coarser k-meshes, the spin–orbit part in its multicollinear form, which we trust less, differed from the projected form's by a median of 21%, and had the other sign for 6."}, "notes": ["The anisotropy field is 2K/M, the magnetic hardness is √(K/μ₀M²), and the bound on the energy product is for a coercivity as large as that field.", "The anisotropy is for 0 K, and includes the dipolar energy. We haven't tested the orbital moments against measurements.", "An element's sites are numbered as they come in the structure.", "The remaining notes are on the crystal's structure and ground state.", "r²SCAN can give a metal moments that are too large, or that the real one lacks, and can choose the wrong order."], "values": {"anisotropy_constant_MJ_per_m3": 0.13, "anisotropy_energy_meV_per_magnetic_atom": 0.013, "easy_axis": "c", "direction_is_clear_of_the_k_point_error": true, "anisotropy_field_T": 1.2, "magnetic_hardness_parameter": 1.49, "bound_on_the_energy_product_kJ_per_m3": 15, "spin_magnetisation_T": 0.27, "orbital_moments_μB": {"spins along c": {"Y": -0.004, "Ni1": 0.023, "Ni2": 0.037}, "spins along a": {"Y": -0.004, "Ni1": 0.03, "Ni2": 0.033}}}, "structure": {"cell": {"a": 4.842, "c": 3.914}, "sites": [["Y", "1a", 0, 0, 0], ["Ni", "2c", "1/3", "2/3", 0], ["Ni", "3g", 0.5, 0, 0.5]], "relaxed_in": "r²SCAN", "starting_structure": "a measured one from the Crystallography Open Database"}, "ground_state": {"method": "r²SCAN", "program": "dft", "energy_above_hull_meV_per_atom": 0, "magnetic_order": "ferromagnetic"}, "notes_on_the_results": {"notes": ["Spin–orbit coupling is added to the collinear state by second variation. In r²SCAN the spin moments within atomic spheres are Y −0.07, Ni1 0.41, Ni2 0.50 μB.", "The easy axis is c. Spins at right angles to it, along a, cost 0.0131 meV per magnetic atom more, so K = 0.132 MJ/m³, to within about 0.043 from the k-points and how they are summed.", "In meV per magnetic atom, the energy along a less that along c is made of +0.0208 from spin–orbit coupling in second variation with smearing, −0.0085 from removing the smearing and +0.0009 from the dipolar fields between the atoms (without a sample's shape). Half the change in each element's spin–orbit energy is Y −0.0009, Ni +0.0222. That splits what two elements cause together equally between them, and would add up to the first part if second order were exact.", "Orbital moments are means over a site's atoms, projected on orthogonalised (Löwdin) atomic orbitals, in second variation, and positive where parallel to the atom's spin.", "The dipolar part is summed over the spin density of the run without spin–orbit coupling. It leaves out each atom's field on itself, taking an atom to be all the points that lie nearest to it.", "In its projected form, r²SCAN sees the spin density only along the direction that is being tested, so a tilt of the spins away from that direction has no exchange field. Symmetry lets the spins cant when they lie along some of these directions. The projected form leaves out the energy of that canting, which can exceed the whole anisotropy, and reverse its sign.", "The finest k-mesh has 5,120 points. The directions' energies are summed on it by tetrahedra, which have no smearing but converge more slowly with the k-mesh. The density, the spin and orbital moments and the elements' shares have a Gaussian smearing of 0.1 eV. The PAW data and the cutoff, of 528 eV, are the defaults of the DFT code."]}, "run_times": {"this_property": ["r²SCAN single point (6 atoms, 640 k-points, spin-polarised): 21 s on 4 vCPUs (Intel Xeon).", "NumPy and SciPy, dipolar sum over the spin density: 4 s on 4 vCPUs (Intel Xeon).", "r²SCAN single point with force-theorem magnetic anisotropy, continued from the converged state (6 atoms, 640 k-points, 5,120-point k-mesh for the non-self-consistent bands, spin-polarised): 2.5 min on 4 vCPUs (Intel Xeon).", "Together these used 12 vCPU-minutes."]}}